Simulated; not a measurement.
{"formula": "NaCrW2O8", "space_group": "P2/c", "property": "orbital make-up of the electronic states", "method": {"name": "r²SCAN+U (U = 1 eV on Cr and 3 eV on W), with Löwdin's projections of the states", "program": "our DFT code", "known_error": "In our tests on eleven compounds of Cr to Ni, VASP's U, which acts on other orbitals than our DFT code's, gave the d states 1 to 9 points more of the valence edge, in one made the lowest empty state another band's, and moved the d states' centre up by up to 0.4 eV and the anion's p down by up to 0.6 in the five where those were compared, while another choice of orbitals often changes a share by 10 to 60% of itself."}, "notes": ["Our DFT code projects the states on free atoms' orbitals, made orthogonal by Löwdin's method, and our own script averages over energy, so counts and shares are approximate.", "A shell's centre is the mean energy of the middle 80% of its filled states, over all its element's atoms, and its marks are the means around their 10% and 90% points. Its count includes its share of the bonds, so a formally empty shell has one too.", "What a shell has below the lowest energy that is counted, as in the 2s bands of N, O and F, is left out, so its count can be short.", "Energies are from the valence-band top, and states are counted down to −12 eV. A shell may have gaps between its marks, so its centre is a mean and needn't be a level. Weight in a distant band can pull a mark far out, and the centre too.", "The U lowers the filled states of the shell that it acts on and raises the empty ones, so these figures depend on its size.", "The shares of the highest filled and the lowest empty state are means over any states that are degenerate with them. Those within 0.3 eV can differ, since a flatter band nearby can outweigh that state.", "The rest of the states lies in shells that aren't named, such as most elements' outer s, or in no orbital, as between the atoms. Most metals' empty p shells aren't projected on, so their neighbours' counts and shares take in part of that weight.", "These states are calculated without spin–orbit coupling, which would split W 5d.", "The remaining notes are on the crystal's structure and ground state.", "In our tests on oxides, the gap in r²SCAN with a U missed measured ones by 0.5 eV on average, and was about as often too wide as too narrow.", "r²SCAN+U can choose the wrong magnetic order, or give one to a crystal that really has none."], "structure": {"cell": {"a": 9.808, "b": 5.733, "c": 4.949, "beta": 90.12}, "sites": [["Na", "2e", 0, 0.1916, 0.25], ["Cr", "2f", 0.5, 0.1481, 0.25], ["W", "4g", 0.2646, 0.3179, 0.7361], ["O", "4g", 0.1465, 0.1202, 0.6168], ["O", "4g", 0.1714, 0.4117, 0.0474], ["O", "4g", 0.3771, 0.3742, 0.4216], ["O", "4g", 0.3917, 0.1209, 0.9103]], "relaxed_in": "r²SCAN+U (U = 1 eV on Cr and 3 eV on W)", "starting_structure": "a calculated one from the Materials Project"}, "values": {"filled_shells": {"Cr 3d": {"electrons_per_atom": 4.0, "centre_eV": -2.11, "lower_mark_eV": -5.4, "upper_mark_eV": -0.1}, "W 5d": {"electrons_per_atom": 3.0, "centre_eV": -4.73, "lower_mark_eV": -6.1, "upper_mark_eV": -2.6}, "O 2p": {"electrons_per_atom": 4.9, "centre_eV": -3.18, "lower_mark_eV": -5.7, "upper_mark_eV": -1.2}}, "shares_within_0.3_eV_of_the_valence_band_top_percent": {"Cr 3d": 48, "O 2p": 47, "W 5d": 2, "the rest": 3}, "shares_within_0.3_eV_of_the_conduction_band_bottom_percent": {"W 5d": 53, "Cr 3d": 26, "O 2p": 16, "the rest": 5}, "shares_of_the_highest_filled_state_percent": {"O 2p": 51, "Cr 3d": 45, "W 5d": 1, "the rest": 2}, "shares_of_the_lowest_empty_state_percent": {"W 5d": 57, "Cr 3d": 25, "O 2p": 14, "the rest": 4}}, "ground_state": {"method": "r²SCAN+U", "program": "our DFT code", "energy_above_hull_meV_per_atom": 0, "magnetic_order": "antiferromagnetic"}, "run_times": {"this_property": ["Our DFT code, r²SCAN+U single point with density of states (48 atoms, 45 k-points, 330-point k-mesh for the density of states, spin-polarised): 4.1 min on 16 vCPUs (AMD EPYC)."]}}